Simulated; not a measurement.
{"formula": "GaPO4", "space_group": "P3_121", "property": "pair of antisites", "of": {"defect": "O and P on each other's sites", "ends_as": "another defect, in which an exchanged atom lies far from the site that it was given", "charge": 0}, "method": {"name": "r²SCAN supercell, relaxed in a fixed cell", "program": "dft", "known_error": "It wasn't checked against measurement; in our tests larger cells changed it by up to 0.52 eV, and may change it by more where the two atoms aren't neighbours or leave their sites."}, "notes": ["Two nearby atoms of unlike elements, from among O and P, were exchanged in a supercell of 126 atoms that repeats every 12.1 Å, and all atoms were relaxed in the fixed cell.", "Only the neutral defect was calculated, though in a crystal with a gap a charged one may cost less.", "An element's sites are numbered in the order in which the structure lists them.", "The remaining notes are on the crystal's structure and ground state.", "The gap in r²SCAN is typically 20 to 30% too narrow, by our tests."], "caution": "Some of these results are doubtful; see the notes after them.", "values": {"energy_to_exchange_two_nearby_atoms_eV": 12.05}, "structure": {"cell": {"a": 4.904, "c": 11.082}, "sites": [["Ga", "3a", 0.4561, 0, "1/3"], ["P", "3b", 0.4559, 0, "5/6"], ["O", "6c", 0.0886, 0.6808, 0.2746], ["O", "6c", 0.1343, 0.7259, 0.7951]], "relaxed_in": "r²SCAN", "starting_structure": "a measured one from the Crystallography Open Database"}, "ground_state": {"method": "r²SCAN", "program": "dft", "energy_above_hull_meV_per_atom": 0, "magnetic_order": "none"}, "notes_on_the_results": {"notes": ["The cheapest pair is O1–P (1.53 Å), whose exchange takes 12.05 eV.", "The exchanged P ends 0.9 Å and the exchanged O ends 0.8 Å from the site that it was given, so the energy is that of what the swap turns into, and not of a plain pair of antisites. The distances that shorten by 0.4 Å or more, to under 3.6 Å, are 1 O–P from 2.51 to 1.56 Å, 1 Ga–P from 3.29 to 2.74 Å, 1 Ga–P from 3.88 to 3.00 Å, 1 Ga–O from 3.43 to 3.02 Å, 1 Ga–O from 3.88 to 3.28 Å, 1 O–P from 3.88 to 3.06 Å and 11 more, which may include new bonds. In all, 3 O and 1 P move by 0.7 to 1.0 Å.", "The crystal's gap in r²SCAN is 5.41 eV, and the swap leaves 2.0 electrons in it, about 0.6 eV above the valence band, and 2.0 electrons in it, about 1.4 eV above the valence band, and 4.0 empty states in it, about 4.6 eV above the valence band.", "A learned potential (PET-OMat) finds that O1–P (1.53 Å) goes back, so DFT started that pair from the undistorted crystal. DFT also relaxed that pair again after a random shake of the nearby atoms, which breaks any symmetry, and from one further structure that the potential suggested. The potential's structure led to the form that counts. Other minima may still be lower. Also relaxed: O2–P (1.53 Å), 0.25 eV higher; O1–P (3.47 Å) from a pushed guess, 0.49 eV higher; O1–P (1.53 Å) from the undistorted crystal, 0.58 eV higher; O1–P (3.47 Å) from the undistorted crystal, 1.56 eV higher; O1–P (3.63 Å), 3.71 eV higher. A further pair was relaxed only with that potential, which puts O2–P (3.47 Å) higher, though it can misrank them."]}, "run_times": {"this_property": ["The learned potential PET-OMat, relaxations of a supercell with an antisite pair, 2 runs (126 atoms): 1.9 min (2 defect positions) and 4.0 min (3 defect positions) on 16 vCPUs (Intel Xeon).", "r²SCAN relaxation in a fixed cell, 11 runs (126 atoms, 4 k-points): from 52 s (6 steps) to 4.9 min (9 steps) on 16 vCPUs, summing to 21 min.", "r²SCAN single point, 9 runs: from 10 s (18 atoms, 84 k-points) to 75 s (126 atoms, 4 k-points, spin-polarised) on 16 vCPUs, summing to 7.8 min.", "r²SCAN single point, 13 runs: from 14 s (18 atoms, 28 k-points) to 8.8 min (126 atoms, 4 k-points, spin-polarised) on 4 vCPUs, summing to 54 min.", "The learned potential PET-OMat, relaxations of a supercell with an antisite pair, after pushes and from DFT's structure, 3 runs (126 atoms): 2.9 to 4.3 min each on 4 vCPUs, summing to 10 min.", "Together these used 14 vCPU-hours.", "Its runs, timed or not, include those on the perfect crystal."]}}